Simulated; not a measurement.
{"formula": "BaGaBi3", "space_group": "Pmn2_1", "property": "plasma frequency and Fermi velocity", "method": {"name": "r²SCAN+rVV10", "program": "The DFT code and BoltzTraP2 26.3.1", "known_error": "In our tests on 28 metals, its plasma frequencies missed the measured ones by 13% in the median and were mostly too high, most of all in the magnets Fe and FeSn, at 1.7 and 2.6 times the measured."}, "notes": ["BoltzTraP2 interpolated the bands from 735 irreducible k-points. The sums over the Fermi surface are at 300 K, without spin–orbit coupling. The plasma frequency is Drude's, unscreened. All electrons are taken to have one mean free path λ, which isn't calculated. Correlations that make electrons heavier are left out."], "values": {"plasma_frequency_eV": 3.01, "rms_fermi_velocity_1e5_m_per_s": 4.84, "resistivity_times_mean_free_path_1e-16_ohm_m2": 28.8, "lowest_plasma_frequency_eV": 2.7, "highest_plasma_frequency_eV": 3.35, "resistivity_times_mean_free_path_along_best_axis_1e-16_ohm_m2": 24.4, "resistivity_times_mean_free_path_along_worst_axis_1e-16_ohm_m2": 35.0}, "structure": {"cell": {"a": 6.943, "b": 7.071, "c": 6.796}, "sites": [["Ba", "2a", 0, 0.2178, 0], ["Ga", "2a", 0, 0.6074, 0.3289], ["Bi", "2a", 0, 0.8873, 0.6178], ["Bi", "4b", 0.2489, 0.3043, 0.4875]], "relaxed_in": "r²SCAN+rVV10", "starting_structure": "a calculated one from the Alexandria database"}, "ground_state": {"method": "r²SCAN+rVV10", "program": "dft", "energy_above_hull_meV_per_atom": 144, "magnetic_order": "none"}, "notes_on_the_results": {"notes": ["The plasma frequency is 3.35 eV along a, 2.94 along c and 2.70 along b, with a root mean square of 3.01. On their own k-mesh, these sums have 0.49 states per eV and atom at the Fermi level.", "The resistivity times λ is 24.4 × 10⁻¹⁶ Ω m² along a, 28.8 along c and 35.0 along b, with a harmonic mean of 28.8."]}, "run_times": {"this_property": ["r²SCAN+rVV10 single point with band energies, 7 runs (10 atoms, 128 k-points): from 10 s (bands at 54 k-points) to 61 s (bands at 735 k-points) on 16 vCPUs (AMD EPYC), summing to 4.1 min.", "BoltzTraP2, band interpolation and Boltzmann transport, 4 runs (10 atoms): from 3 s (6 bands, 54 irreducible k-points) to 5 s (6 bands, 735 irreducible k-points) on 4 vCPUs (AMD EPYC), summing to 14 s.", "Together these used 66 vCPU-minutes."]}}